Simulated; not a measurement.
{"formula": "AmSb5O12", "space_group": "R-3m", "property": "Bader charges", "method": {"name": "r²SCAN, with Bader's analysis of the density", "program": "our DFT code", "known_error": "In our tests on over 100 crystals, our DFT code's and VASP's mean charges of an element differed by 0.01 e in the median, and by about 0.3 e at most, in perchlorates, where our DFT code's match a calculation with all the electrons."}, "notes": ["Sites are numbered by element in the order of the structure's list, and are given only where an element's atoms differ by 0.05 e or more.", "A Bader charge is not an oxidation state: in a salt it's usually smaller, and in an alloy it also counts how the atoms share the space.", "Our own script averages the atoms' charges, and gives any maximum of the density on a bond between two like atoms of a non-metal or metalloid to those atoms.", "The values leave out spin–orbit coupling.", "The remaining notes are on the crystal's structure and ground state.", "Nearly all the compounds of Am from which the hull is built are copies of like elements' compounds, so a missing competing phase is likelier than usual.", "A partly filled 5f shell has several states in r²SCAN, and a calculation can end in one that is up to 0.1 eV per atom above the lowest, with another gap and another ranking of the magnetic orders. In our tests against measurement, r²SCAN bound trivalent americium too weakly, by about 0.8 eV for each Am atom, and tetravalent by 0.4. So it can make americium divalent where it really isn't.", "The ground state's moments on americium are the spins alone, without the orbital moments that spin–orbit coupling brings. In trivalent americium, the usual kind, the orbital moment cancels the spin, so americium may really have no moment.", "r²SCAN puts the filled 5f levels of americium too high and the empty ones too low, so the real gap may be much wider than r²SCAN's, as it was by 1.5 to 2 eV in our tests of three dioxides.", "With spin–orbit coupling a gap in r²SCAN is usually too narrow, so it needn't be nearer the real one than the gap without.", "r²SCAN can choose the wrong magnetic order, or give one to a crystal that really has none."], "caution": "The crystal's structure or ground state is in some doubt; see the notes after the results.", "values": {"mean_charges_e": {"Am": 2.21, "Sb": 2.68, "O": -1.3}, "charges_of_unlike_sites_e": {"Sb1": 2.04, "Sb2": 3.11}, "mean_basin_volumes_Å3": {"Am": 16.7, "Sb": 14.1, "O": 13.6}}, "structure": {"cell": {"a": 7.304, "c": 16.26}, "sites": [["Am", "3a", 0, 0, 0], ["Sb", "6c", 0, 0, 0.3505], ["Sb", "9d", 0.5, 0, 0.5], ["O", "18h", 0.1242, 0.8758, 0.1322], ["O", "18h", 0.1316, 0.8684, 0.7151]], "relaxed_in": "r²SCAN", "starting_structure": "a guess, made by putting other elements into another crystal's structure, with its cell estimated from like compounds, by learned potentials and a fit to DFT's volumes"}, "ground_state": {"method": "r²SCAN", "program": "our DFT code", "energy_above_hull_meV_per_atom": 11, "magnetic_order": "ferromagnetic", "kind_of_order_is_decided_in_this_method": false}, "notes_on_the_results": {"notes": ["The remaining notes are on the crystal's structure and ground state.", "The magnetic order is undecided, since the lowest states are too close to rank with confidence.", "A distortion to a lower symmetry strains the crystal by up to 0.3% and shifts atoms by up to 0.05 Å, which is averaged out in the structure that is given."]}, "run_times": {"this_property": ["Our DFT code, r²SCAN single point with Bader charges (36 atoms, 90 k-points, spin-polarised): 2.1 min on 16 vCPUs (Intel Xeon)."]}}